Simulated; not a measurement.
{"formula": "Na3PuHf2Te6", "space_group": "C2/m", "property": "magnetic ground state among collinear orders", "method": {"name": "r²SCAN+rVV10", "program": "dft", "known_error": "On compounds of Ce, Yb and the actinides in our tests, it told rightly whether a magnet has a net moment or is an antiferromagnet in 29 of 41, and gave moments to 30 of 43 that have no magnetic order."}, "notes": ["The moments are spins alone, and a site's is that within a sphere whose radius is about 0.4 of its atom's shortest bond.", "The values with spin–orbit coupling rest on a further run, with no atom moved and the spins started along c. All the others leave it out. A small change in an actinide's spin doesn't show that the coupling matters little.", "A partly filled 5f shell has several states in r²SCAN, and a calculation can end in one that is up to 0.1 eV per atom above the lowest, with another gap and another ranking of the magnetic orders. In our tests, r²SCAN's volumes for metals with moments on plutonium ran from 6% too small to 10% too large.", "The moments on plutonium are the spins alone, without the orbital moment, which opposes the spin and is usually as large or larger. The real moments on plutonium, and their order, may be quite different, and in many such metals they vanish. With five 5f electrons plutonium's real moment is about 1 μB at most, and with six it is zero, so a larger spin here doesn't mean a larger real moment.", "DFT can miss strong correlation in the 5f bands of plutonium, so the real states at the Fermi level may be quite different.", "r²SCAN+rVV10 can give a metal moments that are too large, or that the real one lacks, and can choose the wrong order."], "caution": "Some of these results are doubtful; see the notes after them.", "values": {"magnetic_order": "antiferromagnetic", "kind_of_order_is_decided_in_this_method": true, "net_moment_μB_per_formula_unit": 0.0, "site_moments_μB": {"Pu": [5.24, -5.24], "Hf": [0.35, -0.35]}, "with_spin_orbit": {"sizes_of_spin_moments_μB": {"Pu": 5.03, "Hf": 0.37}}, "without_it_on_the_same_k_points": {"sizes_of_spin_moments_μB": {"Pu": 5.25, "Hf": 0.34}}, "list_of_orders": [{"order": "the ground state's order (spins opposed in none of the Pu–Pu pairs at 7.34 Å and all of the Hf–Hf pairs at 7.85 Å)", "energy_meV_per_magnetic_atom": -7.3}, {"order": "parallel spins", "energy_meV_per_magnetic_atom": 0}, {"order": "spins opposed in 1/3 of the Pu–Pu pairs at 7.34 Å and all of the Hf–Hf pairs at 7.85 Å (0.3 μB on only half of the Hf)", "energy_meV_per_magnetic_atom": 12.2}]}, "structure": {"cell": {"a": 7.339, "b": 12.726, "c": 7.875, "beta": 108.27}, "sites": [["Na", "2a", 0, 0, 0], ["Na", "4g", 0, 0.3426, 0], ["Pu", "2d", 0, 0.5, 0.5], ["Hf", "4h", 0, 0.1688, 0.5], ["Te", "4i", 0.22, 0, 0.7272], ["Te", "8j", 0.2446, 0.1776, 0.2694]], "relaxed_in": "r²SCAN+rVV10", "starting_structure": "a calculated one from the Alexandria database"}, "ground_state": {"method": "r²SCAN+rVV10", "program": "dft", "energy_above_hull_meV_per_atom": 27}, "notes_on_the_results": {"notes": ["By their coarse meshes of k-points, the list's energies can be several meV off.", "Spins are parallel out to 7.34 Å, and opposed in all of the Pu–Pu pairs at 7.87 Å and in all at 8.92 Å. The spins form alternating (001) layers, 7.5 Å apart.", "This is the lowest state found from eight collinear starts. The list's distances and energies, per Pu, are from rougher runs with fewer k-points, on the structure relaxed from parallel spins. With the full k-points, and relaxed only where that promised a gain, this state lies 4.6 meV per Pu below parallel spins. Relaxing this order promised next to no gain, so its structure is the one to which the parallel start relaxed. The list leaves out further states, from +36 up.", "Spin–orbit coupling takes the ground state's density of states at the Fermi level from 0.33 to 0.40 per eV per atom."]}}